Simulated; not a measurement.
{"formula": "Ba3Al2Sb4", "space_group": "Pnma", "property": "electric field gradients and quadrupole couplings", "method": {"name": "r²SCAN+rVV10", "program": "dft", "known_error": "In our tests on 74 crystals, 83 quadrupole couplings of various elements lay typically 10% from the measured ones, and within 25% four times in five, though small ones can be far off."}, "notes": ["The gradients are for atoms at rest. Vzz is the tensor's principal value of largest size. A coupling is the size of eQVzz/h, for the isotope's tabulated quadrupole moment Q (Stone, IAEA, INDC(NDS)-0833, 2021). A site's number counts its element's sites in the structure's order.", "Spin–orbit coupling is left out, which can move the gradients at and beside Sb. In our tests it moved some heavy elements' by next to nothing, and Bi's in Bi₂Se₃ by over half.", "The remaining notes are on the crystal's structure and ground state.", "Without spin–orbit coupling, a narrow gap in r²SCAN+rVV10 of a compound of Sb, Te, Hg or Tl can be too wide as well as too narrow.", "With spin–orbit coupling a gap in r²SCAN+rVV10 is usually too narrow, so it needn't be nearer the real one than the gap without."], "caution": "Some of these results are doubtful; see the notes after them.", "values": {"sites": {"Ba1": {"Vzz_1e21_V_per_m2": -6.12, "asymmetry": 0.35, "isotope": "137Ba", "quadrupole_coupling_size_MHz": 34.9, "highest_NQR_line_MHz": 17.8}, "Ba2": {"Vzz_1e21_V_per_m2": -3.51, "asymmetry": 0.56, "isotope": "137Ba", "quadrupole_coupling_size_MHz": 20.0, "highest_NQR_line_MHz": 10.5}, "Al": {"Vzz_1e21_V_per_m2": 0.8, "asymmetry": 0.82, "isotope": "27Al", "quadrupole_coupling_size_MHz": 2.82, "highest_NQR_line_MHz": 0.768}, "Sb1": {"Vzz_1e21_V_per_m2": -21.7, "asymmetry": 0.02, "Vzz_axis": "at 82° to its shortest bond (to Al)", "isotope": "121Sb", "quadrupole_coupling_size_MHz": 284, "highest_NQR_line_MHz": 85.3}, "Sb2": {"Vzz_1e21_V_per_m2": -18.6, "asymmetry": 0.43, "Vzz_axis": "at 87° to its shortest bond (to Al)", "isotope": "121Sb", "quadrupole_coupling_size_MHz": 244, "highest_NQR_line_MHz": 70.7}, "Sb3": {"Vzz_1e21_V_per_m2": -10.4, "asymmetry": 0.82, "Vzz_axis": "at 88° to its shortest bond (to Al)", "isotope": "121Sb", "quadrupole_coupling_size_MHz": 136, "highest_NQR_line_MHz": 37.1}}}, "structure": {"cell": {"a": 7.904, "b": 12.442, "c": 12.642}, "sites": [["Ba", "4c", 0.0883, 0.25, 0.2482], ["Ba", "8d", 0.0878, 0.0709, 0.864], ["Al", "8d", 0.061, 0.1284, 0.5399], ["Sb", "4c", 0.3292, 0.25, 0.4722], ["Sb", "4c", 0.4047, 0.25, 0.8153], ["Sb", "8d", 0.1663, 0.5628, 0.6128]], "relaxed_in": "r²SCAN+rVV10", "starting_structure": "a guess, made by putting other elements into another crystal's structure, and relaxing or resizing it with learned potentials"}, "ground_state": {"method": "r²SCAN+rVV10", "program": "dft", "energy_above_hull_meV_per_atom": 3, "magnetic_order": "none"}, "notes_on_the_results": {"notes": ["By Löwdin's projections, Sb1's p orbital along the axis of Vzz holds 1.43 electrons, and the two across it 1.20 each on average; Sb2's p orbital along the axis of Vzz holds 1.40 electrons, and the two across it 1.19 each on average; Sb3's p orbital along the axis of Vzz holds 1.41 electrons, and the two across it 1.23 each on average. These counts move charge from anions to cations, so they compare only between sites with like neighbours, and to about 0.03 electron. In our tests such counts followed large changes of a gradient, but not always those of about 10%.", "Where the asymmetry is near 1, Vzz's sign and axis say little.", "The remaining notes are on the crystal's structure and ground state.", "The ground state's band edges weren't searched for again with spin–orbit coupling, so its gap with that may be too wide."]}, "run_times": {"this_property": ["r²SCAN+rVV10 single point with electric field gradients (36 atoms, 45 k-points): 30 s on 16 vCPUs (AMD EPYC).", "r²SCAN+rVV10 single point (36 atoms, 45 k-points): 58 s on 16 vCPUs (AMD EPYC).", "Together these used 23 vCPU-minutes."]}}